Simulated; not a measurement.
{"material": "TiN(001) on Li₂SiO₃(100) (lithium metasilicate structure)", "family": "metal films on oxides and halides", "design": {"metal": "TiN(001)", "substrate": "Li2SiO3(100)"}, "interface": "TiN(001) on Li₂SiO₃(100) (lithium metasilicate structure)", "metal_structure": "rock salt", "model": "A clean film on a clean face, at 0 K. It is strained to a common cell with at least six of its atoms to a layer, and never to a smaller one or a multiple of that, even where the two lattices match, so it usually meets the face at many different sites. The work of adhesion is the work to part them, or twice the metal's surface energy if that is less. The contact angle follows from it by the Young–Dupré equation.", "method": "r²SCAN+rVV10 with PAW at 450 eV, in the DFT code. The learned potential PET-MAD searched for the face's reconstruction and the film's placing, and DFT relaxed the lowest that it found, with the ceramic's lower half held and the film's outer layers rigid. There is no dipole correction. Each material's crystal and surface energy, and an insulator's band edges, were calculated once beforehand, and aren't among this design's timed runs.", "check_against_measurements": {"summary": "The work of adhesion was compared with published wetting, mostly read at second hand (Harding 1970, Ogino 1973, Li 1992, Gladkikh 2015, and others). Nearly all is of liquid drops, whose works were divided by 0.78, the median ratio of the liquids' measured tensions to the calculated surface energies. On 46 pairs, changes were 0.73 J/m² off, against 0.84 for predicting none, but changes of substrate alone were no better than predicting none, and Fe, Co and Ni on silica came out about 1 J/m² too low. So the least change is supported only for a change of metal. A single contact angle, fitted to all pairs, does better, at 0.60. Pairs that reacted in the laboratory were left out, though some are allowed here, such as Ti on MgO. The angle was not scored, and the height and the barrier are unchecked. Three pairs that were found later, on Y₂O₃ and BaTiO₃, were missed by 0.4 to 0.6 J/m², and leave those figures nearly as they are. Only 16 of the listed crystals were compared, so the rest are unchecked, as are films of Sb, Bi and compounds.", "properties": {"work of adhesion": {"bar": "missed, with an error in a change of 0.73 J/m² where at most 0.45 was allowed, and 73% of signs right where 80% were needed", "least_change_taken_as_resolved": "0.8 J/m²"}}, "failed": {"a work of adhesion's change between two substrates": "an error in a change of 0.68 J/m², against a bar of 0.45 and 0.60 for predicting no change"}}, "warnings": ["The film is perfectly ordered, and none of its elements is let gather at a face. Its contact angle is only formal."], "work_of_adhesion_J_per_m2": 0.58, "work_to_part_J_per_m2": 0.58, "work_to_part_before_sides_relax_J_per_m2": 0.92, "work_to_part_by_PET_MAD_J_per_m2": 0.3, "given_back_as_sides_relax_J_per_m2": {"film": 0.12, "ceramic": 0.23}, "contact_angle_degrees": 132, "metal_surface_energy_J_per_m2": 1.78, "ceramic_surface_energy_mean_of_both_faces_J_per_m2": 0.81, "first_layer_above_highest_ceramic_atom_angstrom": 2.13, "first_layer_to_nearest_ceramic_atom": {"N–Li": {"least_angstrom": 2.11, "mean_angstrom": 2.57, "film_atoms": 11, "film_atoms_near_the_least": 7, "near_means_within_angstrom": 0.35}, "N–O": {"least_angstrom": 2.63, "mean_angstrom": 2.9, "film_atoms": 11, "film_atoms_near_the_least": 8, "near_means_within_angstrom": 0.35}, "N–Si": {"least_angstrom": 3.67, "mean_angstrom": 4.01, "film_atoms": 11, "film_atoms_near_the_least": 6, "near_means_within_angstrom": 0.35}, "Ti–Li": {"least_angstrom": 2.67, "mean_angstrom": 2.85, "film_atoms": 11, "film_atoms_near_the_least": 9, "near_means_within_angstrom": 0.35}, "Ti–O": {"least_angstrom": 2.36, "mean_angstrom": 2.84, "film_atoms": 11, "film_atoms_near_the_least": 6, "near_means_within_angstrom": 0.35}, "Ti–Si": {"least_angstrom": 3.78, "mean_angstrom": 4.07, "film_atoms": 11, "film_atoms_near_the_least": 6, "near_means_within_angstrom": 0.35}}, "in_the_top_angstrom_of_a_cell_of_the_bare_face": "2 Li and 2 O", "area_angstrom2": 99.3, "film_principal_strains": [0.0684, -0.0532], "angle_as_laid_between_film_shortest_in_plane_bond_and_face_shortest_repeat_degrees": 32.5, "k_mesh": [4, 2, 1], "electron_barrier_with_HSE06_edges_eV": 2.12, "ceramic_HSE06_gap_on_its_mesh_eV": 7.23, "barrier_range_over_the_middle_atoms_eV": 0.58, "barrier_definition": "The bulk's HSE06 conduction edge, lined up on the electrostatic potential at the slab's middle atoms, less the slab's r²SCAN+rVV10 Fermi level. The range is the span of those atoms' line-ups. That span is between single sites of a thin, relaxed slab, and isn't the mean's error. In 173 test designs the innermost atoms alone moved the mean by at most about 0.25 eV.", "bulk_HSE06_and_r2SCAN_edges_seconds_on_16_CPUs": 12, "crystals": ["Li₂SiO₃ is indexed in Cmc21, with a = 9.319 Å, b = 5.339 Å, c = 4.650 Å, as DFT relaxed it. It started from the Crystallography Open Database's entry 1572506, which PET-MAD relaxed first."], "structure_relaxed_by_PET_MAD": {"cell_angstrom": [[-5.339, 4.65, 0.0], [-10.679, -9.301, 0.0], [0.0, 0.0, 27.31]], "elements": ["Li", "Li", "Li", "Li", "Li", "Li", "Li", "Li", "O", "O", "O", "O", "O", "O", "O", "O", "Si", "Si", "Si", "Si", "Si", "Si", "Si", "Si", "O", "O", "O", "O", "O", "O", "O", "O", "O", "O", "O", "O", "O", "O", "O", "O", "Li", "Li", "Li", "Li", "Li", "Li", "Li", "Li", "Li", "Li", "Li", "Li", "Li", "Li", "Li", "Li", "O", "O", "O", "O", "O", "O", "O", "O", "Si", "Si", "Si", "Si", "Si", "Si", "Si", "Si", "O", "O", "O", "O", "O", "O", "O", "O", "O", "O", "O", "O", "O", "O", "O", "O", "Li", "Li", "Li", "Li", "Li", "Li", "Li", "Li", "Ti", "Ti", "Ti", "Ti", "Ti", "Ti", "Ti", "Ti", "Ti", "Ti", "Ti", "N", "N", "N", "N", "N", "N", "N", "N", "N", "N", "N", "Ti", "Ti", "Ti", "Ti", "Ti", "Ti", "Ti", "Ti", "Ti", "Ti", "Ti", "N", "N", "N", "N", "N", "N", "N", "N", "N", "N", "N", "Ti", "Ti", "Ti", "Ti", "Ti", "Ti", "Ti", "Ti", "Ti", "Ti", "Ti", "N", "N", "N", "N", "N", "N", "N", "N", "N", "N", "N", "Ti", "Ti", "Ti", "Ti", "Ti", "Ti", "Ti", "Ti", "Ti", "Ti", "Ti", "N", "N", "N", "N", "N", "N", "N", "N", "N", "N", "N"], "positions_angstrom": [[-9.878, -2.345, 5.5], [-9.878, -6.996, 5.5], [-4.538, 2.305, 5.5], [-4.538, -2.345, 5.5], [-6.14, -4.67, 5.5], [-11.48, -4.67, 5.5], [-0.801, -0.02, 5.5], [-6.14, -0.02, 5.5], [-9.691, -4.212, 5.651], [-15.03, -4.212, 5.651], [-4.352, 0.438, 5.651], [-9.691, 0.438, 5.651], [-6.327, -1.887, 5.651], [-11.666, -1.887, 5.651], [-11.666, -6.538, 5.651], [-6.327, 2.763, 5.651], [-7.082, -2.292, 6.988], [-12.422, -2.292, 6.988], [-12.422, -6.943, 6.988], [-7.082, 2.358, 6.988], [-8.936, -4.618, 6.988], [-14.276, -4.618, 6.988], [-3.597, 0.033, 6.988], [-8.936, 0.033, 6.988], [-7.385, -3.95, 6.983], [-12.724, -3.95, 6.983], [-2.046, 0.701, 6.983], [-7.385, 0.701, 6.983], [-8.633, -1.624, 6.983], [-8.633, -6.275, 6.983], [-13.973, -6.275, 6.983], [-3.294, -1.624, 6.983], [-6.351, -1.914, 8.359], [-11.69, -1.914, 8.359], [-11.69, -6.565, 8.359], [-6.351, 2.736, 8.359], [-9.667, -4.24, 8.359], [-15.007, -4.24, 8.359], [-4.328, 0.411, 8.359], [-9.667, 0.411, 8.359], [-6.178, -4.645, 8.622], [-11.517, -4.645, 8.622], [-0.838, 0.006, 8.622], [-6.178, 0.006, 8.622], [-9.841, -2.32, 8.622], [-9.841, -6.97, 8.622], [-4.501, 2.331, 8.622], [-4.501, -2.32, 8.622], [-7.206, -2.303, 10.011], [-12.544, -2.316, 10.007], [-12.499, -6.972, 9.979], [-7.154, 2.24, 10.032], [-8.911, -4.607, 10.042], [-14.134, -4.63, 9.985], [-3.498, -0.058, 9.979], [-8.842, -0.041, 10.048], [-7.078, -4.211, 10.359], [-12.294, -4.174, 10.367], [-1.689, 0.386, 10.221], [-6.976, 0.333, 10.502], [-9.037, -1.963, 10.366], [-9.084, -6.524, 10.416], [-3.606, 2.78, 10.198], [-3.671, -1.962, 10.424], [-9.774, -2.243, 11.751], [-9.928, -6.971, 11.688], [-4.273, 2.373, 11.576], [-4.396, -2.432, 11.762], [-6.318, -4.685, 11.666], [-11.659, -4.531, 11.785], [-0.969, -0.097, 11.542], [-6.056, 0.08, 11.783], [-10.067, -3.906, 11.906], [-10.181, -8.615, 11.64], [-4.508, 0.69, 11.564], [-4.807, -4.019, 11.648], [-5.835, -1.587, 11.958], [-11.342, -1.663, 11.625], [-11.425, -6.216, 11.753], [-5.861, 2.953, 11.538], [-9.021, -1.624, 13.036], [-9.3, -6.716, 13.135], [-3.491, 2.857, 12.872], [-3.538, -2.322, 13.127], [-7.106, -4.496, 13.069], [-12.443, -3.958, 13.06], [-1.833, 0.098, 12.872], [-6.483, 0.716, 13.191], [-8.926, -4.92, 13.217], [-14.217, -4.524, 13.24], [-3.623, -0.325, 13.044], [-8.364, 0.253, 13.268], [-7.486, -2.637, 13.308], [-12.689, -2.107, 13.03], [-12.529, -7.333, 13.139], [-7.002, 2.625, 13.267], [-6.343, -1.879, 15.663], [-3.564, -2.576, 15.448], [-5.88, 0.961, 15.433], [-9.752, -4.016, 15.683], [-6.877, -4.755, 15.478], [-9.233, -1.205, 15.488], [-13.18, -6.186, 15.616], [-10.216, -6.893, 15.478], [-12.514, -3.433, 15.478], [-13.608, -9.04, 15.634], [-16.062, -5.307, 15.595], [-4.662, -0.793, 15.348], [-1.748, -1.68, 15.387], [-14.881, -7.216, 15.487], [-8.038, -2.953, 15.39], [-5.159, -3.755, 15.405], [-7.611, -0.055, 15.457], [-11.411, -5.135, 15.428], [-8.554, -5.807, 15.466], [-10.978, -2.175, 15.394], [-11.933, -7.985, 15.386], [-14.338, -4.293, 15.376], [-7.61, 0.022, 17.569], [-4.639, -0.857, 17.581], [-1.774, -1.691, 17.563], [-11.007, -2.09, 17.561], [-8.031, -2.988, 17.596], [-5.141, -3.796, 17.56], [-14.358, -4.221, 17.564], [-11.438, -5.126, 17.6], [-8.518, -5.928, 17.581], [-14.883, -7.21, 17.595], [-11.908, -8.034, 17.577], [-6.36, -1.89, 17.61], [-3.453, -2.743, 17.53], [-5.897, 1.046, 17.531], [-9.754, -4.023, 17.62], [-6.83, -4.865, 17.539], [-9.281, -1.072, 17.538], [-13.16, -6.153, 17.591], [-10.211, -6.991, 17.531], [-12.652, -3.206, 17.528], [-13.632, -9.08, 17.601], [-16.065, -5.297, 17.567], [-6.356, -1.91, 19.698], [-3.444, -2.756, 19.698], [-5.871, 1.049, 19.698], [-9.754, -4.024, 19.698], [-6.842, -4.87, 19.698], [-9.269, -1.065, 19.698], [-13.152, -6.138, 19.698], [-10.239, -6.984, 19.698], [-12.666, -3.179, 19.698], [-13.637, -9.097, 19.698], [-16.064, -5.292, 19.698], [-4.657, -0.853, 19.698], [-1.745, -1.699, 19.698], [-14.851, -7.195, 19.698], [-8.055, -2.967, 19.698], [-5.143, -3.813, 19.698], [-7.57, -0.008, 19.698], [-11.453, -5.081, 19.698], [-8.54, -5.927, 19.698], [-10.968, -2.122, 19.698], [-11.938, -8.04, 19.698], [-14.365, -4.236, 19.698], [-7.57, -0.008, 21.81], [-4.657, -0.853, 21.81], [-1.745, -1.699, 21.81], [-10.968, -2.122, 21.81], [-8.055, -2.967, 21.81], [-5.143, -3.813, 21.81], [-14.365, -4.236, 21.81], [-11.453, -5.081, 21.81], [-8.54, -5.927, 21.81], [-14.851, -7.195, 21.81], [-11.938, -8.04, 21.81], [-6.356, -1.91, 21.81], [-3.444, -2.756, 21.81], [-5.871, 1.049, 21.81], [-9.754, -4.024, 21.81], [-6.842, -4.87, 21.81], [-9.269, -1.065, 21.81], [-13.152, -6.138, 21.81], [-10.239, -6.984, 21.81], [-12.666, -3.179, 21.81], [-13.637, -9.097, 21.81], [-16.064, -5.292, 21.81]]}, "structure_relaxed_by_DFT": {"cell_angstrom": [[-5.339, 4.65, 0.0], [-10.679, -9.301, 0.0], [0.0, 0.0, 27.31]], "elements": ["Li", "Li", "Li", "Li", "Li", "Li", "Li", "Li", "O", "O", "O", "O", "O", "O", "O", "O", "Si", "Si", "Si", "Si", "Si", "Si", "Si", "Si", "O", "O", "O", "O", "O", "O", "O", "O", "O", "O", "O", "O", "O", "O", "O", "O", "Li", "Li", "Li", "Li", "Li", "Li", "Li", "Li", "Li", "Li", "Li", "Li", "Li", "Li", "Li", "Li", "O", "O", "O", "O", "O", "O", "O", "O", "Si", "Si", "Si", "Si", "Si", "Si", "Si", "Si", "O", "O", "O", "O", "O", "O", "O", "O", "O", "O", "O", "O", "O", "O", "O", "O", "Li", "Li", "Li", "Li", "Li", "Li", "Li", "Li", "Ti", "Ti", "Ti", "Ti", "Ti", "Ti", "Ti", "Ti", "Ti", "Ti", "Ti", "N", "N", "N", "N", "N", "N", "N", "N", "N", "N", "N", "Ti", "Ti", "Ti", "Ti", "Ti", "Ti", "Ti", "Ti", "Ti", "Ti", "Ti", "N", "N", "N", "N", "N", "N", "N", "N", "N", "N", "N", "Ti", "Ti", "Ti", "Ti", "Ti", "Ti", "Ti", "Ti", "Ti", "Ti", "Ti", "N", "N", "N", "N", "N", "N", "N", "N", "N", "N", "N", "Ti", "Ti", "Ti", "Ti", "Ti", "Ti", "Ti", "Ti", "Ti", "Ti", "Ti", "N", "N", "N", "N", "N", "N", "N", "N", "N", "N", "N"], "positions_angstrom": [[-9.878, -2.345, 5.5], [-9.878, -6.996, 5.5], [-4.538, 2.305, 5.5], [-4.538, -2.345, 5.5], [-6.14, -4.67, 5.5], [-11.48, -4.67, 5.5], [-0.801, -0.02, 5.5], [-6.14, -0.02, 5.5], [-9.691, -4.212, 5.651], [-15.03, -4.212, 5.651], [-4.352, 0.438, 5.651], [-9.691, 0.438, 5.651], [-6.327, -1.887, 5.651], [-11.666, -1.887, 5.651], [-11.666, -6.538, 5.651], [-6.327, 2.763, 5.651], [-7.082, -2.292, 6.988], [-12.422, -2.292, 6.988], [-12.422, -6.943, 6.988], [-7.082, 2.358, 6.988], [-8.936, -4.618, 6.988], [-14.276, -4.618, 6.988], [-3.597, 0.033, 6.988], [-8.936, 0.033, 6.988], [-7.385, -3.95, 6.983], [-12.724, -3.95, 6.983], [-2.046, 0.701, 6.983], [-7.385, 0.701, 6.983], [-8.633, -1.624, 6.983], [-8.633, -6.275, 6.983], [-13.973, -6.275, 6.983], [-3.294, -1.624, 6.983], [-6.351, -1.914, 8.359], [-11.69, -1.914, 8.359], [-11.69, -6.565, 8.359], [-6.351, 2.736, 8.359], [-9.667, -4.24, 8.359], [-15.007, -4.24, 8.359], [-4.328, 0.411, 8.359], [-9.667, 0.411, 8.359], [-6.178, -4.645, 8.622], [-11.517, -4.645, 8.622], [-0.838, 0.006, 8.622], [-6.178, 0.006, 8.622], [-9.841, -2.32, 8.622], [-9.841, -6.97, 8.622], [-4.501, 2.331, 8.622], [-4.501, -2.32, 8.622], [-7.183, -2.282, 10.05], [-12.545, -2.314, 10.034], [-12.492, -6.961, 10.01], [-7.149, 2.26, 10.053], [-8.916, -4.591, 10.068], [-14.139, -4.629, 10.018], [-3.5, -0.04, 10.008], [-8.833, -0.03, 10.066], [-7.07, -4.218, 10.312], [-12.284, -4.186, 10.354], [-1.683, 0.391, 10.203], [-6.955, 0.342, 10.43], [-9.034, -1.959, 10.328], [-9.097, -6.531, 10.348], [-3.612, 2.776, 10.184], [-3.672, -1.958, 10.378], [-9.765, -2.234, 11.723], [-9.893, -6.964, 11.663], [-4.27, 2.387, 11.58], [-4.399, -2.416, 11.726], [-6.316, -4.674, 11.637], [-11.638, -4.53, 11.779], [-0.976, -0.081, 11.544], [-6.074, 0.089, 11.746], [-10.045, -3.901, 11.867], [-10.182, -8.603, 11.621], [-4.52, 0.706, 11.564], [-4.805, -4.007, 11.6], [-5.848, -1.58, 11.886], [-11.334, -1.654, 11.599], [-11.392, -6.21, 11.752], [-5.858, 2.969, 11.534], [-9.006, -1.613, 12.994], [-9.196, -6.712, 13.064], [-3.466, 2.89, 12.853], [-3.552, -2.288, 13.081], [-7.112, -4.461, 13.018], [-12.41, -3.953, 13.05], [-1.861, 0.115, 12.854], [-6.551, 0.712, 13.13], [-8.906, -4.927, 13.235], [-14.196, -4.476, 13.255], [-3.664, -0.322, 13.107], [-8.396, 0.268, 13.323], [-7.509, -2.641, 13.318], [-12.602, -2.081, 13.116], [-12.51, -7.322, 13.17], [-7.02, 2.621, 13.278], [-6.344, -1.851, 15.605], [-3.595, -2.502, 15.428], [-5.844, 0.928, 15.419], [-9.763, -3.997, 15.627], [-6.907, -4.682, 15.456], [-9.203, -1.249, 15.46], [-13.175, -6.17, 15.578], [-10.253, -6.835, 15.465], [-12.507, -3.449, 15.451], [-13.624, -8.986, 15.594], [-16.066, -5.295, 15.545], [-4.665, -0.757, 15.289], [-1.753, -1.662, 15.367], [-14.886, -7.188, 15.465], [-8.036, -2.948, 15.35], [-5.156, -3.733, 15.392], [-7.61, -0.048, 15.449], [-11.403, -5.14, 15.386], [-8.547, -5.806, 15.452], [-10.978, -2.169, 15.375], [-11.929, -7.978, 15.366], [-14.343, -4.281, 15.355], [-7.646, 0.104, 17.527], [-4.63, -0.861, 17.509], [-1.754, -1.708, 17.526], [-11.025, -2.039, 17.527], [-8.05, -2.945, 17.534], [-5.098, -3.85, 17.521], [-14.367, -4.195, 17.532], [-11.489, -5.023, 17.544], [-8.474, -5.994, 17.533], [-14.928, -7.111, 17.562], [-11.87, -8.087, 17.54], [-6.361, -1.876, 17.563], [-3.462, -2.722, 17.512], [-5.888, 1.059, 17.5], [-9.752, -4.013, 17.573], [-6.843, -4.836, 17.51], [-9.276, -1.057, 17.513], [-13.156, -6.142, 17.555], [-10.23, -6.955, 17.503], [-12.66, -3.173, 17.519], [-13.639, -9.055, 17.558], [-16.071, -5.274, 17.539], [-6.36, -1.892, 19.658], [-3.447, -2.737, 19.658], [-5.874, 1.068, 19.658], [-9.758, -4.006, 19.658], [-6.845, -4.851, 19.658], [-9.272, -1.046, 19.658], [-13.155, -6.119, 19.658], [-10.243, -6.965, 19.658], [-12.67, -3.16, 19.658], [-13.641, -9.079, 19.658], [-16.068, -5.274, 19.658], [-4.661, -0.835, 19.658], [-1.748, -1.68, 19.658], [-14.854, -7.176, 19.658], [-8.059, -2.949, 19.658], [-5.146, -3.794, 19.658], [-7.573, 0.011, 19.658], [-11.457, -5.062, 19.658], [-8.544, -5.908, 19.658], [-10.971, -2.103, 19.658], [-11.942, -8.022, 19.658], [-14.369, -4.217, 19.658], [-7.573, 0.011, 21.771], [-4.661, -0.835, 21.771], [-1.748, -1.68, 21.771], [-10.971, -2.103, 21.771], [-8.059, -2.949, 21.771], [-5.146, -3.794, 21.771], [-14.369, -4.217, 21.771], [-11.456, -5.062, 21.771], [-8.544, -5.908, 21.771], [-14.854, -7.176, 21.771], [-11.942, -8.022, 21.771], [-6.36, -1.892, 21.771], [-3.447, -2.737, 21.771], [-5.874, 1.068, 21.771], [-9.758, -4.006, 21.771], [-6.845, -4.851, 21.771], [-9.272, -1.046, 21.771], [-13.155, -6.119, 21.771], [-10.243, -6.965, 21.771], [-12.67, -3.16, 21.771], [-13.641, -9.079, 21.771], [-16.068, -5.274, 21.771]]}, "run_times": ["search of a film's placings with PET-MAD (184 atoms): 136 s on 16 vCPUs (Intel Xeon).", "r²SCAN+rVV10 relaxation of a slab, 5 runs (88 to 184 atoms): 57 to 1,131 s each on 16 vCPUs (AMD EPYC, Intel Xeon).", "r²SCAN+rVV10 levels of a slab (184 atoms): 78 s on 16 vCPUs (AMD EPYC)."]}